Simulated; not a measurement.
{"material": "amorphous Si₅₅H₂₉N₁₆ at 1.936 g/cm³", "family": "covalent amorphous films", "design": {"base": "Si", "second": "N", "second_percent": 16, "third": "H", "third_percent": 29, "fourth": null, "fourth_percent": 0, "packing": 83}, "nominal_atomic_percent": {"H": 29.0, "N": 16.0, "Si": 55.0}, "method": "One cell of this glass, which learned potentials quenched from the melt and DFT then relaxed. One cell's values scatter about the glass's. Springs hindered gas molecules from forming while it was hot, and where there is Si they also hinder any O from bonding to C or H. The density is an input. So fast a quench leaves far more dangling bonds than a real film has, and the composition may really crystallise or unmix. VASP then calculated the cells in r²SCAN+rVV10 at one k-point, without spin. A cell counts as relaxed if no force is over 0.15 eV/Å. A learned potential proposes how the ions follow a strain or a field, and directions in which it slides are pinned. That can leave one cell's modulus a fifth too high. The moduli are Voigt's averages, an upper bound. Neighbours are counted within 0.4 Å of the sum of their covalent radii but not across four-membered rings, and their means are over the atoms other than hydrogen. The mean bond length averages each kind of bond's median, and leaves out bonds to hydrogen. The formation energy is from the elements' crystals and molecules, whose runs had their own cutoff and k-meshes, with no correction. The electrons' responses are plain r²SCAN's. The spectrum is of independent electrons on a finer mesh, with the empty bands raised by HSE06's shift. The index is at 633 nm, from ε∞ in a finite field, with that spectrum's dispersion. A defect's absorption can pull a cell's index below √ε∞.", "check_against_measurements": {"summary": "Against measurements on deposited films, at their measured densities, this method's mean error, and its root-mean-square error in a change, were: Young's modulus 15% high and 31% (9 cases, and 4 with no value); index 31% high and 76% (10 cases, and 7 with no value); dielectric constant κ 4% low and 23% (13 cases, and 1 with no value). Over amorphous materials of all sorts, they were 1% high and 2% for 50 bond lengths, and 1% high and 13% for 53 coordination numbers. The index did no better than predicting no change. No formation energy or thermal conductivity was compared.", "properties": {"Young's modulus": {"bar": "missed, with an error in a change of 31%, against a bar of 22% and 143% for predicting no change", "least_change_taken_as_resolved": "37%"}, "dielectric constant κ": {"bar": "missed, with an error in a change of 23%, against a bar of 15% and 40% for predicting no change", "least_change_taken_as_resolved": "27%"}, "mean bond length": {"bar": "missed, with an error in a change of 2.7% among films, against a bar of 2% and 22% for predicting no change", "least_change_taken_as_resolved": "4%"}, "mean coordination number": {"bar": "missed, with an error in a change of 13% (15% among films), against a bar of 10% and 69% for predicting no change", "least_change_taken_as_resolved": "17%"}}, "failed": {"refractive index": "an error in a change of 76%, against a bar of 3.5% and 18% for predicting no change"}}, "atoms_in_the_cell": {"H": 36, "N": 20, "Si": 68}, "density_g_per_cm3": 1.936, "youngs_modulus_gpa": 63.402, "mean_coordination": 3.75, "mean_bond_length_angstrom": 2.118, "formation_energy_ev_per_atom": -0.163, "pressure_gpa": -1.657, "bulk_modulus_gpa": 41.208, "shear_modulus_gpa": 25.492, "failures": [], "structure_from_the_learned_potential": {"cubic_cell_side_angstrom": 12.406, "positions_angstrom": {"H": [[4.614, 6.116, 8.0], [2.025, 10.184, 3.63], [6.501, 9.379, 1.785], [4.262, 11.808, 2.146], [1.278, 2.025, 4.524], [4.561, 0.36, 7.954], [10.561, 7.205, 8.428], [4.131, 1.724, 3.708], [5.574, 8.258, 7.718], [11.654, 10.517, 2.658], [11.058, 10.402, 7.12], [6.197, 1.725, 12.194], [9.696, 10.629, 11.568], [11.074, 3.257, 6.172], [6.056, 3.632, 0.577], [7.396, 10.855, 0.619], [2.409, 3.306, 1.475], [0.469, 10.018, 0.882], [1.939, 0.119, 2.011], [4.107, 11.225, 4.22], [11.145, 9.189, 9.486], [3.433, 5.502, 2.837], [10.225, 7.797, 6.177], [5.428, 5.827, 11.066], [10.948, 7.578, 4.288], [0.326, 10.249, 5.468], [7.262, 1.269, 10.415], [5.338, 3.65, 2.821], [10.909, 1.429, 4.868], [4.31, 4.595, 6.464], [0.704, 3.121, 3.402], [6.485, 11.019, 8.103], [10.008, 3.274, 7.966], [2.753, 10.297, 5.933], [1.734, 5.507, 5.168], [3.743, 7.231, 5.523]], "N": [[9.24, 0.668, 12.067], [2.844, 10.926, 0.131], [3.709, 1.26, 0.449], [0.747, 10.681, 10.734], [1.563, 3.47, 6.762], [2.001, 8.324, 11.974], [1.113, 11.1, 7.842], [11.896, 5.677, 6.49], [4.427, 1.644, 10.219], [0.198, 8.335, 7.296], [3.349, 3.956, 8.887], [2.222, 8.818, 9.171], [3.219, 11.435, 9.76], [0.205, 6.97, 9.754], [1.963, 6.163, 7.76], [2.191, 1.328, 8.532], [3.308, 6.478, 10.215], [5.31, 11.735, 11.62], [3.535, 3.901, 11.625], [4.404, 9.161, 10.897]], "Si": [[7.162, 3.28, 7.253], [3.202, 10.105, 4.536], [11.209, 0.56, 8.878], [6.443, 6.669, 11.735], [0.138, 3.433, 9.812], [4.372, 1.854, 5.176], [3.053, 8.148, 10.564], [9.275, 2.328, 0.262], [11.316, 7.225, 6.975], [8.62, 3.585, 10.764], [10.322, 11.729, 12.384], [6.869, 10.917, 11.63], [11.134, 7.797, 9.985], [4.388, 3.38, 10.151], [6.616, 8.192, 4.651], [3.382, 5.681, 8.648], [11.473, 3.096, 0.539], [6.812, 8.306, 8.558], [6.646, 4.008, 9.435], [8.892, 11.466, 3.838], [8.053, 1.112, 6.902], [6.125, 8.8, 10.775], [10.271, 10.604, 2.117], [3.961, 10.797, 11.206], [6.407, 4.159, 1.926], [2.67, 5.439, 11.517], [4.282, 8.053, 4.4], [10.139, 4.613, 3.484], [3.642, 0.571, 9.09], [8.485, 5.156, 6.738], [7.015, 5.771, 5.034], [3.931, 6.849, 2.403], [10.598, 4.617, 5.845], [0.068, 10.044, 6.901], [7.693, 6.122, 8.741], [6.101, 6.433, 1.587], [1.207, 5.175, 6.502], [8.215, 0.161, 10.701], [2.716, 2.653, 0.178], [12.221, 3.967, 2.566], [10.384, 2.768, 9.308], [1.922, 3.056, 8.423], [12.187, 12.175, 10.961], [11.438, 5.475, 0.109], [10.737, 6.899, 2.974], [7.817, 1.174, 3.594], [0.446, 5.495, 10.725], [7.268, 10.479, 5.298], [5.005, 1.017, 11.74], [1.912, 1.952, 5.86], [9.044, 12.099, 8.54], [2.239, 7.051, 0.795], [9.499, 8.389, 1.659], [8.485, 5.921, 10.921], [1.223, 7.585, 8.476], [0.305, 6.19, 1.917], [1.447, 9.97, 12.202], [7.733, 10.315, 7.639], [5.457, 3.958, 5.759], [9.549, 0.878, 5.143], [10.043, 7.259, 11.97], [0.643, 1.999, 11.599], [8.441, 3.126, 2.402], [0.942, 0.468, 7.59], [7.254, 8.245, 2.403], [1.805, 10.521, 9.32], [3.17, 12.216, 1.249], [6.35, 0.39, 5.354]]}}, "structure_relaxed_by_dft": {"cubic_cell_side_angstrom": 12.406, "positions_angstrom": {"H": [[4.571, 6.162, 7.995], [2.093, 10.275, 3.692], [6.528, 9.413, 1.842], [4.241, 11.792, 2.156], [1.262, 1.994, 4.54], [4.554, 0.354, 7.959], [10.443, 6.961, 8.201], [4.1, 1.709, 3.699], [5.544, 8.324, 7.673], [11.677, 10.586, 2.673], [11.069, 10.442, 7.002], [6.212, 1.728, 12.203], [9.672, 10.604, 11.56], [11.077, 3.238, 6.135], [6.06, 3.634, 0.583], [7.417, 10.797, 0.571], [2.355, 3.294, 1.477], [0.443, 9.998, 0.92], [1.902, 0.115, 2.001], [4.238, 11.223, 4.208], [10.912, 9.086, 9.508], [3.51, 5.513, 2.794], [10.305, 7.856, 6.038], [5.564, 5.876, 10.963], [11.058, 7.646, 4.308], [0.457, 10.158, 5.455], [7.297, 1.319, 10.362], [5.324, 3.743, 2.829], [10.764, 1.582, 4.704], [4.339, 4.537, 6.593], [0.646, 3.179, 3.537], [6.509, 11.056, 8.12], [10.03, 3.248, 7.921], [2.92, 10.33, 5.978], [1.827, 5.512, 5.2], [3.719, 7.209, 5.441]], "N": [[9.218, 0.665, 12.038], [2.826, 10.924, 0.131], [3.695, 1.246, 0.446], [0.72, 10.645, 10.747], [1.547, 3.461, 6.779], [2.004, 8.313, 11.999], [1.097, 11.079, 7.851], [11.903, 5.672, 6.423], [4.415, 1.641, 10.234], [0.133, 8.325, 7.356], [3.325, 3.967, 8.915], [2.189, 8.796, 9.207], [3.193, 11.435, 9.776], [0.131, 6.994, 9.834], [1.893, 6.143, 7.822], [2.179, 1.331, 8.55], [3.31, 6.47, 10.244], [5.307, 11.735, 11.626], [3.521, 3.893, 11.637], [4.404, 9.16, 10.901]], "Si": [[7.163, 3.219, 7.282], [3.301, 10.132, 4.553], [11.213, 0.551, 8.876], [6.541, 6.729, 11.687], [0.106, 3.453, 9.813], [4.357, 1.866, 5.169], [3.054, 8.138, 10.582], [9.264, 2.321, 0.274], [11.246, 7.201, 6.968], [8.66, 3.609, 10.764], [10.302, 11.724, 12.362], [6.874, 10.929, 11.595], [11.263, 7.955, 10.4], [4.385, 3.382, 10.164], [6.648, 8.115, 4.689], [3.351, 5.693, 8.663], [11.463, 3.066, 0.593], [6.798, 8.317, 8.497], [6.644, 4.019, 9.447], [8.863, 11.47, 3.806], [8.059, 1.089, 6.872], [6.132, 8.829, 10.707], [10.295, 10.65, 2.117], [3.954, 10.802, 11.217], [6.417, 4.189, 1.927], [2.661, 5.434, 11.537], [4.32, 8.049, 4.36], [10.086, 4.655, 3.488], [3.632, 0.57, 9.1], [8.459, 5.099, 6.703], [7.069, 5.653, 4.89], [4.005, 6.864, 2.354], [10.606, 4.61, 5.827], [0.076, 10.007, 6.874], [7.673, 6.126, 8.661], [6.173, 6.455, 1.532], [1.195, 5.176, 6.493], [8.21, 0.175, 10.654], [2.699, 2.641, 0.182], [12.183, 3.962, 2.626], [10.375, 2.758, 9.276], [1.904, 3.066, 8.445], [12.175, 12.169, 10.961], [11.465, 5.436, 0.188], [10.799, 6.932, 3.032], [7.666, 1.079, 3.432], [0.432, 5.49, 10.764], [7.246, 10.453, 5.292], [5.008, 1.019, 11.754], [1.922, 1.953, 5.864], [9.063, 12.081, 8.512], [2.26, 7.04, 0.826], [9.518, 8.424, 1.762], [8.591, 5.974, 10.81], [1.159, 7.58, 8.511], [0.342, 6.173, 1.984], [1.431, 9.957, 12.235], [7.744, 10.324, 7.623], [5.456, 3.948, 5.803], [9.469, 0.92, 5.03], [10.031, 7.229, 12.169], [0.629, 2.003, 11.596], [8.421, 3.103, 2.418], [0.947, 0.455, 7.595], [7.27, 8.258, 2.444], [1.792, 10.504, 9.323], [3.151, 12.211, 1.257], [6.334, 0.389, 5.332]]}}, "run_times": ["melt and quenches on learned NEPs in LAMMPS, and an anneal on PET-MAD-S 1.6, 6 runs (124 to 125 atoms): 5,437 to 7,104 s each on 4 vCPUs (AMD EPYC).", "r²SCAN+rVV10 relaxation in VASP, 6 runs (124 to 125 atoms): 356 to 2,829 s each on 16 vCPUs (AMD EPYC, Intel Xeon).", "r²SCAN response to a field in VASP, 4 runs (124 to 125 atoms): 1,520 to 2,494 s each on 16 vCPUs (AMD EPYC, Intel Xeon).", "r²SCAN+rVV10 force constants in VASP, 4 runs (124 to 125 atoms): 597 to 1,259 s each on 16 vCPUs (AMD EPYC, Intel Xeon).", "r²SCAN+rVV10 elastic constants in VASP, 6 runs (124 to 125 atoms): 1,309 to 1,789 s each on 16 vCPUs (AMD EPYC, Intel Xeon).", "HSE06 levels in VASP, 4 runs (124 to 125 atoms): 104 to 150 s each on 16 vCPUs (AMD EPYC, Intel Xeon).", "r²SCAN optical spectrum in VASP, 4 runs (124 to 125 atoms): 506 to 865 s each on 16 vCPUs (AMD EPYC, Intel Xeon).", "r²SCAN response to a field in VASP (again, by damped steps, as the Born charges had missed their sum rule) (125 atoms): 5,802 s on 16 vCPUs (AMD EPYC)."]}